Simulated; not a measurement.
{"formula": "TlZnCrF6", "space_group": "P312", "property": "magnetic ordering temperature, exchange couplings and magnons", "method": {"name": "r²SCAN+U (U = 1 eV on Cr) fit to collinear orders' energies, with a classical Monte Carlo", "program": "The DFT code and UppASD 6.0.2", "known_error": "On oxides and fluorides with a U it was mostly too low, and came within a quarter of the measured ordering temperature for 7 of 9 in our first test but only 1 of 11 in a second, where it gave 0.1 to 2 times the measured one, and it was far too high for a ferromagnetic iodide."}, "notes": ["These values belong to the calculated collinear order, which may well not be the real one, and another order would have others.", "The couplings are from the energies of collinear orders, with the relaxed crystal held. 16 runs were made, in cells of up to 36 atoms. The k-meshes have 18 to 48 points.", "The model leaves out anisotropy, which can hold a collinear order against a small gain.", "The Curie–Weiss temperature is much rougher than an ordering temperature, and can have the wrong sign where couplings compete.", "A coupling's neighbours are the number of such pairs that an atom of its first site has, on average.", "With the same couplings, quantum spins S would have mean-field and Curie–Weiss temperatures (S + 1)/S times as large as these classical ones.", "With a U the couplings and magnons may still be too strong. Classical spins order too low, which can hide that in the temperature.", "The values leave out spin–orbit coupling.", "The remaining notes are on the crystal's structure and ground state.", "In our tests on five chlorides and bromides, the gap in r²SCAN with a U was up to 1.5 eV too narrow. We have tested no fluoride, whose gap may be several eV too narrow.", "r²SCAN+U can choose the wrong magnetic order, or give one to a crystal that really has none."], "caution": "Some of these results are doubtful; see the notes after them.", "structure": {"cell": {"a": 5.283, "c": 6.056}, "sites": [["Tl", "1a", 0, 0, 0], ["Zn", "1d", "1/3", "2/3", 0.5], ["Cr", "1f", "2/3", "1/3", 0.5], ["F", "6l", 0.3824, 0.0167, 0.3232]], "relaxed_in": "r²SCAN+U (U = 1 eV on Cr)", "starting_structure": "a calculated one from the Alexandria database"}, "values": {"curie_temperature_K": null, "mean_field_temperature_K": null, "curie_weiss_temperature_K": -0.77, "model_keeps_the_order": false, "magnon_bandwidth_meV": null, "mean_spins_with_what_they_induce_μB": {"Cr": 3.0}, "chief_couplings": [{"pair": "Cr–Cr", "distance_Å": 5.28, "neighbours": 6, "J_meV": -0.04}, {"pair": "Cr–Cr", "distance_Å": 6.06, "neighbours": 2, "J_meV": 0.0}, {"pair": "Cr–Cr", "distance_Å": 8.04, "neighbours": 6, "J_meV": 0.01}, {"pair": "Cr–Cr", "distance_Å": 8.04, "neighbours": 6, "J_meV": 0.0}]}, "ground_state": {"method": "r²SCAN+U", "program": "dft", "energy_above_hull_meV_per_atom": 20, "magnetic_order": "ferromagnetic", "kind_of_order_is_decided_in_this_method": false}, "notes_on_the_results": {"notes": ["They are fitted to E = −Σ J e·e over pairs of unit vectors, so a positive J favours parallel spins. There are 5 couplings, out to 9.1 Å, which take in those of longer bonds. Of the couplings, 1 is too small to tell from none, and taken as none. The fit misses the energies by 0.00 meV per spin, where those energies span 0.18 meV per spin. One of the orders lies 0.15 meV per spin below the calculated order.", "All of one atom's couplings add up to: Cr −0.20 meV.", "Cooled in UppASD, the model ends in a spiral with a period of about 7.1 Å, 0.18 meV per spin below this order. In that state the Cr–Cr pairs at 5.28 Å that are parallel in this order have a mean cosine of −0.50, and the Cr–Cr pairs at 8.04 Å that are parallel in this order have a mean cosine of +0.36.", "In a classical Monte Carlo (UppASD) the cooled state orders at 0.36 K, against 0.60 K in mean field. Since that state isn't the collinear order that was calculated, neither of its temperatures is given as a value.", "The remaining notes are on the crystal's structure and ground state.", "The magnetic order is undecided, since the lowest states are too close to rank with confidence.", "The gap depends on the order: in r²SCAN+U and on the same k-points, another state, with opposed spins and no net moment, has a gap that is 0.27 eV wider."]}, "run_times": {"this_property": ["r²SCAN+U single point, 6 runs (18 atoms, spin-polarised): from 23 s (48 k-points) to 31 s (36 k-points) on 4 vCPUs (Intel Xeon), summing to 2.9 min.", "r²SCAN+U single point, 10 runs (36 atoms, spin-polarised): from 15 s (18 k-points) to 41 s (24 k-points) on 16 vCPUs (Intel Xeon), summing to 4.1 min.", "UppASD, classical Heisenberg Monte Carlo temperature scan with the model's ground state (1 spin and 10 couplings per cell, supercells of some thousands of spins): 29 s on 16 vCPUs (AMD EPYC).", "Together these used 85 vCPU-minutes."]}}